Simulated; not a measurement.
{"formula": "CuInSe2", "space_group": "I-42d", "property": "a calculation that gave no result", "of": {"calculation": "a search for hops corrected by DFT", "settings": {"ion": "Cu", "by": "interstitial", "directions": 3}}, "method": {"name": "a search for hops corrected by DFT, for the crystal as relaxed in r²SCAN", "program": "UPET 0.3.1, and the DFT code"}, "notes": ["The remaining notes are on the crystal's structure and ground state.", "r²SCAN puts Cu's and Ag's filled d levels too high, so such a compound's gap is typically 0.6 to 1.1 eV too narrow, and can close."], "structure": {"cell": {"a": 5.803, "c": 11.672}, "sites": [["Cu", "4a", 0, 0, 0], ["In", "4b", 0, 0, 0.5], ["Se", "8d", 0.2203, 0.25, 0.125]], "relaxed_in": "r²SCAN", "starting_structure": "a measured one from the Crystallography Open Database"}, "ground_state": {"method": "r²SCAN", "program": "dft", "energy_above_hull_meV_per_atom": 0, "magnetic_order": "none"}, "notes_on_the_results": {"notes": ["No barrier is given for interstitial Cu in all three directions, since what the learned potential takes for a saddle is, in DFT, lower than the place that it leads from, so the true saddle wasn't found. The search ran in the learned potential PET-MAD, in a supercell of 64 atoms that repeats every 11.6 Å, with the crystal's lattice held. The interstitial is neutral, since the crystal is a metal. As the potential relaxes it in this supercell, without DFT, the interstitial can rest in several forms. Form A is at (0.00, 0.00, 0.74), with 4 Se at 2.56 Å and 3 In at 2.96 to 3.09 Å. Form B, which is 0.02 eV higher, is at (0.10, 0.61, 0.05), with 3 Se at 2.41 Å and 1 In at 2.70 Å. Form C, which is 0.19 eV higher, is a pair of Cu atoms 2.38 Å apart that share one Cu site. In r²SCAN, form B is the lowest, and form A is 0.05 eV higher and form C is 0.25 eV higher. Energies are counted from the interstitial's lowest form, and the potential's values, in the same supercell, are in brackets. Those, and the lengths of the hops, come from structures that the potential relaxed and DFT didn't. The interstitial's hops calculated in r²SCAN are one from form B to form B, of 2.50 Å in the ac plane, with its saddle at 0.15 eV (0.24); one from form B to form C, in which 2 atoms move together, by 1.78 and 1.42 Å, at 0.15 eV (0.24); one from form C to form C, of 2.04 Å, at 0.16 eV (0.25); one from form B to form C, in which 2 atoms move together, by 2.53 and 1.21 Å, at 0.20 eV (0.23); one from form B to form C, in which 2 atoms move together, by 1.61 and 1.21 Å, at 0.20 eV (0.25); one from form B to form C, in which 2 atoms move together, by 2.40 and 1.42 Å, at 0.22 eV (0.23); one from form B to form C, in which 2 atoms move together, by 1.64 and 1.42 Å, at 0.22 eV (0.24); one from form B to form C, in which 2 atoms move together, by 1.31 and 1.21 Å, at 0.22 eV (0.19); one from form A to form C, in which 2 atoms move together, by 2.63 and 1.21 Å, at 0.27 eV (0.34). For the form that is 0.05 eV higher, DFT's energy is that of a structure which the potential relaxed and DFT didn't. The potential's own energies, on structures that it relaxed and DFT didn't, give 0.23 eV in this supercell. Taken as they stand, DFT's give a path in all three directions at 0.25 eV. That figure fails a check, so it may be far off, and doesn't count as a value. In the supercell the potential has 0.23 eV for the saddle that limits its own easiest path, and on the same structures, with no atom moved, a second potential, PET-OMat, has 0.20 eV."]}, "run_times": {"this_calculation": ["The learned potential PET-MAD, relaxations and nudged elastic bands for an interstitial's hops (65 atoms, at least 14 paths, minima and saddles relaxed again with 321 atoms): 12 min on 16 vCPUs (AMD EPYC).", "The learned potential PET-MAD, finite-difference Hessian to precondition DFT's steps, 12 runs (65 atoms): 31 to 63 s each on 4 vCPUs (AMD EPYC), summing to 7.8 min.", "r²SCAN single point, 24 runs (65 atoms, 32 k-points): 4.2 to 14 min each on 16 vCPUs, summing to 3.5 h.", "Together these used 60 vCPU-hours."]}}